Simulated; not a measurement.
{"material": "amorphous Ta₆₇Si₃₃ oxide", "nominal_atomic_percent": {"O": 70.01, "Si": 9.9, "Ta": 20.09}, "how_its_cells_were_made": "The learned potential PET-MAD-S 1.6 cooled 6 melts of about 100 atoms (starting temperature 4200 to 4500 K) at 92 to 99 K/ps, with its pressure corrected to DFT's, to 45% of their starting temperature, and then to 300 K in a few ps. VASP, in r²SCAN+rVV10 without spin, then relaxed each glass's atoms and volume at 0 K. Springs kept the hot anions from pairing. So fast a quench leaves more disorder than a real glass has, and the composition may really crystallise or unmix.", "cell": "Number 1 of 6. One cell's values scatter about the glass's.", "atoms_in_the_cell": {"O": 70, "Si": 10, "Ta": 20}, "structure": {"method": "A learned potential's quench, last relaxed in r²SCAN+rVV10 by our DFT code.", "cubic_cell_side_angstrom": 11.564, "positions_angstrom": {"O": [[8.61, 2.95, 5.53], [9.4, 8.35, 11.11], [2.47, 9.69, 7.25], [9.0, 9.96, 8.22], [11.29, 8.4, 7.03], [7.17, 8.38, 9.6], [3.9, 1.55, 4.22], [11.09, 6.14, 3.98], [1.63, 6.33, 5.87], [2.91, 8.41, 0.63], [0.8, 11.31, 3.84], [10.94, 2.6, 6.65], [3.81, 8.09, 5.91], [10.13, 1.0, 4.57], [2.33, 6.08, 10.95], [1.42, 0.42, 11.45], [6.01, 11.24, 4.46], [8.91, 7.66, 6.17], [8.93, 3.57, 0.24], [1.67, 4.65, 3.5], [5.59, 9.91, 7.33], [8.07, 5.96, 10.85], [1.11, 3.17, 11.52], [5.54, 9.04, 1.51], [8.05, 10.26, 5.83], [8.07, 9.7, 2.81], [3.83, 2.79, 0.37], [5.79, 4.59, 9.64], [0.52, 9.26, 0.13], [10.86, 2.41, 9.59], [0.74, 4.65, 8.4], [1.2, 8.45, 4.61], [10.31, 4.8, 9.99], [2.4, 7.37, 8.1], [4.97, 10.78, 11.2], [6.46, 4.27, 0.61], [6.34, 3.5, 6.99], [0.37, 7.14, 9.91], [8.68, 3.16, 8.18], [10.99, 3.36, 4.18], [7.57, 10.81, 11.1], [11.13, 4.3, 1.8], [3.33, 7.17, 3.56], [7.5, 1.1, 7.01], [10.96, 6.48, 0.44], [2.38, 0.54, 5.75], [6.37, 1.57, 11.25], [7.51, 6.11, 7.92], [3.5, 2.96, 6.63], [4.68, 2.35, 9.31], [5.31, 7.2, 10.96], [1.25, 2.32, 2.47], [9.56, 7.35, 8.63], [9.9, 8.01, 2.38], [2.96, 0.48, 2.02], [3.46, 4.89, 8.55], [3.89, 9.14, 9.62], [3.56, 9.9, 3.9], [10.22, 10.8, 10.32], [4.92, 0.86, 6.61], [10.63, 1.37, 0.54], [10.33, 10.58, 1.75], [10.99, 10.85, 6.31], [6.27, 11.56, 1.79], [9.92, 5.26, 7.13], [0.97, 7.0, 2.08], [8.6, 5.56, 1.88], [5.67, 8.53, 4.08], [5.08, 7.14, 8.24], [10.21, 9.87, 4.25]], "Si": [[7.78, 2.71, 6.93], [8.95, 6.53, 7.32], [11.03, 11.24, 4.74], [10.15, 2.48, 5.22], [3.66, 1.53, 5.84], [4.09, 8.36, 4.35], [7.99, 4.86, 0.53], [6.26, 11.56, 0.17], [9.67, 9.53, 2.75], [0.49, 3.65, 3.01]], "Ta": [[2.7, 0.03, 3.85], [4.7, 3.58, 7.97], [9.61, 9.46, 6.55], [10.73, 3.04, 11.35], [10.38, 6.19, 2.29], [6.28, 10.01, 2.97], [10.56, 3.7, 8.15], [10.05, 6.64, 10.28], [11.3, 11.03, 0.17], [8.55, 9.6, 10.05], [4.09, 8.82, 7.8], [1.94, 5.87, 9.1], [1.56, 6.52, 4.01], [5.43, 3.15, 11.02], [1.23, 7.49, 0.26], [6.44, 11.26, 6.27], [6.38, 6.57, 9.43], [4.54, 8.85, 11.44], [2.18, 1.85, 0.86], [1.45, 8.24, 6.45]]}}, "density": {"method": "The volume that VASP's r²SCAN+rVV10 gave after the learned potential's quench.", "known_error": "It was 4% from the measured density (root mean square) in 45 oxide glasses and dense films.", "g_per_cm3": 5.39}, "thermal_conductivity": {"method": "Calculated by the harmonic theory of Allen and Feldman, in r²SCAN+rVV10 without spin, by our plane-wave PAW DFT code. That relaxed the cell's atoms again at its volume, to 0.003 eV/Å, and found its force constants by perturbation theory, at 500 eV and Γ. They were interpolated to 4×4×4 wavevectors, with the long-ranged forces of the Born charges. A mode's diffusivity sums its couplings to the others by the heat flux, and we gave that sum's delta function a Gaussian's standard deviation of 1.2 meV, which is four spacings of the lower half of the modes. The modes have Bose–Einstein statistics, and the structure is frozen at every temperature. Anharmonicity, the long free paths of sound waves, any electrons' heat and a film's interfaces are left out.", "known_error": "It usually reads low, and it failed its check on films. For about 55 bulk oxide glasses at room temperature, it gave a median 0.8 of the measured value, and 0.65 to 1.1 for eight in ten. About a quarter of those were measured as diffusivities, which we multiplied by our own heat capacities. For 19 oxide and nitride films the median was 0.8 too, but that range was 0.5 to 1.6, and it predicted the changes between one laboratory's films no better than assuming none. In–Zn and In–Ga–Zn oxides read 0.45 to 0.75, and no oxide of Hf or Zr could be checked. Other temperatures are nearly unchecked, and the cold values can be much lower still, as Si₃N₄'s was at 100 K.", "at_300_k_w_per_m_k": 0.555, "along_x_y_and_z_at_300_k_w_per_m_k": [0.583, 0.563, 0.517], "by_temperature_w_per_m_k": {"100 K": 0.298, "150 K": 0.391, "200 K": 0.459, "250 K": 0.512, "300 K": 0.555, "400 K": 0.615, "500 K": 0.654, "600 K": 0.679}}, "dielectric_response": {"method": "Perturbation theory in r²SCAN+rVV10 by our DFT code, on a shifted 2×2×2 mesh, with the ions' part from the harmonic modes at Γ. One soft mode can dominate that part in a cell.", "known_error": "These weren't themselves checked against measurements. In 356 oxide cells both constants were a median 2% above those of a method in VASP, whose static constant erred by about 25% against measured oxides. That one was 1.6 to 1.8 times too high for five of nine films with much La or Zr, and only 0.4 to 0.6 of the four highest measured constants, those of Nb₂O₅, SrTa₂O₆, LaLuO₃ and a bismuth borate.", "electronic_dielectric_constant": 3.28, "static_dielectric_constant": 11.9, "mean_born_charges_e": {"O": -2.18, "Si": 3.79, "Ta": 5.75}}, "run_times": ["r²SCAN+rVV10 relaxation, perturbation theory with a field and Allen–Feldman sums in our DFT code (100 atoms): 675 s on 16 vCPUs (AMD EPYC)."]}